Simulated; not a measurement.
{"series": "The residual resistivity of amorphous W–Si–C with about 25 at.% C", "what_changes": "the share of Si, in place of W", "about": "These values are gathered from the members' own records, and the series may have further members that aren't given here. A pair of members is compared in the methods that have both. The methods disagree on it if two put it in opposite orders, each by more than any stated margin, and it's otherwise too close to tell if one is within that margin. Signs are counted likewise. A percentage is null where the mean size is within the margin. Agreement between methods doesn't show that they're right.", "quantities": [{"quantity": "the residual resistivity, in µΩ·cm", "methods_and_checks": ["The Kubo–Greenwood formula on plane-wave DFT in VASP, with our own extrapolation from an added scattering rate η to none, in three glasses of about 140 atoms that a learned potential quenched, with their atoms at rest after relaxations by a learned potential and then PBEsol. The cells' scatter leaves a value unsure by several per cent or more, in all the methods alike, so close members' order is unsure. We haven't tested the size of the glass's cell, or the speed of its quench. This method missed its lab check on glasses. r²SCAN (or PBEsol, for one with moments) was off by a factor of 1.5 on average, where our limit for passing is 1.35, against the measured resistivities of 14 amorphous alloys of transition metals with Si, Al or N. It was too low for 12 of them, and sevenfold too low for the richest in Si. It also put two of Ti with Si in the wrong order, among three pairs that differ only in composition. All were of two elements, only one had N, and none had Cu, Ru, Rh, Ir, B, C, O or two transition metals."], "members": [{"member": "15.0 at.% Si", "r²SCAN": 166.0, "PBEsol": 161.0, "LDA": 160.0}, {"member": "30.0 at.% Si", "note": "Up to 6 of a cell's light atoms ended within 1.6 Å of another, and so are bonded to each other. A relaxation stopped early, with forces of up to 0.16 eV/Å and pressures of up to 0.1 GPa.", "r²SCAN": 234.0, "PBEsol": 220.0, "LDA": 219.0}, {"member": "45.0 at.% Si", "note": "In our lab check, glasses with 65% of Si or more came out too low, by up to sevenfold. Up to 10 of a cell's light atoms ended within 1.6 Å of another, and so are bonded to each other.", "r²SCAN": 298.0, "PBEsol": 275.0, "LDA": 275.0}], "agreement": {"margin": 10.0, "all methods": {"on_each_member's_sign": {"agree": 3, "disagree": 0}, "on_each_pair's_order": {"agree": 3, "disagree": 0}}, "PBEsol against r²SCAN": {"on_each_member's_sign": {"agree": 3, "disagree": 0}, "on_each_pair's_order": {"agree": 3, "disagree": 0}, "mean_difference": -14.0, "mean_absolute_difference_as_percent_of_the_mean_size": 6.0, "mean_absolute_difference_in_changes_between_members_as_percent_of_their_mean_size": 13.6}, "LDA against r²SCAN": {"on_each_member's_sign": {"agree": 3, "disagree": 0}, "on_each_pair's_order": {"agree": 3, "disagree": 0}, "mean_difference": -14.7, "mean_absolute_difference_as_percent_of_the_mean_size": 6.3, "mean_absolute_difference_in_changes_between_members_as_percent_of_their_mean_size": 12.9}}}]}